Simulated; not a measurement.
{"formula": "BaIrZn2Ge", "space_group": "P4/mmm", "property": "Mössbauer parameters", "of": {"nucleus": "193Ir"}, "method": {"name": "r²SCAN", "program": "dft", "known_error": "These runs use's own PAW data, which differ from the ground state's."}, "notes": ["Spin–orbit coupling is left out, which can move the gradients at and beside Ir. In our tests it moved some heavy elements' by next to nothing, and Bi's in Bi₂Se₃ by over half."], "structure": {"cell": {"a": 4.902, "c": 4.727}, "sites": [["Ba", "1a", 0, 0, 0], ["Ir", "1d", 0.5, 0.5, 0.5], ["Zn", "2e", 0, 0.5, 0.5], ["Ge", "1c", 0.5, 0.5, 0]], "relaxed_in": "r²SCAN", "starting_structure": "a calculated one from the Alexandria database"}, "values": {"sites": {"Ir": {"isomer_shift_mm_per_s": 0.24, "quadrupole_splitting_mm_per_s": 0.76, "Vzz_1e21_V_per_m2": 4.9, "asymmetry": 0, "Vzz_axis": "along c (towards a neighbouring Ge)"}}}, "ground_state": {"method": "r²SCAN", "program": "dft", "energy_above_hull_meV_per_atom": 71, "magnetic_order": "none"}, "notes_on_the_results": {"notes": ["The parameters are for atoms at rest. Velocities are for the γ ray of 73 keV. The splitting has the sign of eQVzz, for the ground level's tabulated quadrupole moment Q of +751 mb (Stone, IAEA, INDC(NDS)-0833, 2021).", "By Löwdin's projections in the DFT code, Ir's d orbitals hold 8.32 electrons, and dxy + dx²−y² − (dxz + dyz)/2 − dz² is +0.31, with z along the axis of Vzz. These counts move charge from anions to cations, so they compare only between sites with like neighbours, and to about 0.03 electron. A positive imbalance makes Vzz more positive, but uneven p orbitals, which aren't counted, often outweigh it.", "The isomer shift is against Ir metal, from the density at the nucleus by a straight line that is fitted to the measured shifts of 7 sites. So few sites make the known error itself unsure, and five of them are complex ions, which we calculated in salts of our own choice."]}, "run_times": {"this_property": ["r²SCAN single point with electric field gradients (5 atoms, 3,528 k-points): 45 s on 4 vCPUs (Intel Xeon).", "r²SCAN single point with electric field gradients on a coarser k-mesh as a check (5 atoms, 1,620 k-points): 48 s on 4 vCPUs (Intel Xeon).", "r²SCAN single point (5 atoms, 768 k-points): 17 s on 4 vCPUs (AMD EPYC).", "Together these used 7.3 vCPU-minutes."]}}